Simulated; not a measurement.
{"formula": "ZnMoO4", "space_group": "P-1", "property": "relaxed structure and ground state", "method": {"name": "revPBE", "program": "dft", "in_general": "The crystal is relaxed with density functional theory in a plane-wave PAW code, using revPBE, a GGA functional, with spin. DFT starts from a learned potential's guess (PET-MAD or PET-OMat) where that lies near the starting structure, and from the starting structure too where the guess goes far. A few collinear magnetic orders are tried wherever a moment survives, and the relaxation keeps the starting symmetry unless such an order lowers it. All this is at 0 K, for perfectly ordered crystals, without zero-point energy, spin–orbit coupling, a Hubbard U or long-range dispersion forces."}, "values": {"volume_Å3_per_atom": 15.84, "density_g_per_cm3": 3.94, "formation_energy_eV_per_atom": -1.735, "band_gap_eV": 3.6, "least_direct_gap_eV": 3.62, "magnetic_order": "none"}, "structure": {"cell": {"a": 7.132, "b": 8.614, "c": 10.178, "alpha": 99.82, "beta": 105.73, "gamma": 102.4}, "sites": [["Zn", "2i", 0.0329, 0.1263, 0.2842], ["Zn", "2i", 0.2498, 0.6889, 0.9097], ["Zn", "2i", 0.4641, 0.2701, 0.5318], ["Mo", "2i", 0.016, 0.2733, 0.6289], ["Mo", "2i", 0.2995, 0.4097, 0.1559], ["Mo", "2i", 0.5007, 0.0271, 0.2429], ["O", "2i", 0.0233, 0.1112, 0.7169], ["O", "2i", 0.0577, 0.2742, 0.1489], ["O", "2i", 0.139, 0.2507, 0.4929], ["O", "2i", 0.1351, 0.4635, 0.7512], ["O", "2i", 0.239, 0.7372, 0.4545], ["O", "2i", 0.2456, 0.5543, 0.0598], ["O", "2i", 0.2651, 0.8545, 0.7714], ["O", "2i", 0.3418, 0.9076, 0.0783], ["O", "2i", 0.363, 0.1516, 0.3241], ["O", "2i", 0.447, 0.3006, 0.0841], ["O", "2i", 0.4414, 0.5137, 0.3341], ["O", "2i", 0.4357, 0.1061, 0.6514]], "relaxed_in": "revPBE", "starting_structure": "a measured one from the Crystallography Open Database", "before_relaxation": {"space_group": "P-1", "cell": {"a": 6.965, "b": 8.373, "c": 9.625, "alpha": 96.3, "beta": 106.72, "gamma": 103.28}, "sites": [["Zn", "2i", 0.0323, 0.113, 0.2862], ["Zn", "2i", 0.2508, 0.6946, 0.9094], ["Zn", "2i", 0.4647, 0.3057, 0.5114], ["Mo", "2i", 0.0208, 0.2957, 0.6251], ["Mo", "2i", 0.3001, 0.3964, 0.1591], ["Mo", "2i", 0.4952, 0.0115, 0.2441], ["O", "2i", 0.0212, 0.1272, 0.7172], ["O", "2i", 0.0493, 0.2668, 0.1416], ["O", "2i", 0.1441, 0.2685, 0.4857], ["O", "2i", 0.1484, 0.4838, 0.7513], ["O", "2i", 0.2336, 0.6991, 0.4607], ["O", "2i", 0.2532, 0.5624, 0.0738], ["O", "2i", 0.2637, 0.867, 0.7635], ["O", "2i", 0.3414, 0.906, 0.0712], ["O", "2i", 0.3506, 0.1395, 0.317], ["O", "2i", 0.4404, 0.29, 0.0732], ["O", "2i", 0.442, 0.479, 0.3491], ["O", "2i", 0.4504, 0.13, 0.6447]]}}, "measured": ["Measured at an unlisted temperature: a = 6.965 Å, b = 8.373 Å, c = 9.625 Å, α = 96.30°, β = 106.72° and γ = 103.28° (Abrahams, Journal of Chemical Physics 46, 2052, 1967; COD 1528282). The relaxed volume is 11.0% larger. In the measured cell, the relaxed fractional coordinates put every atom within 0.38 Å of its measured place."], "notes_on_the_results": {"notes": ["Relaxed ZnMoO₄: space group P-1, 36 atoms in the primitive cell, 15.84 Å³ per atom, 3.94 g/cm³", "Neighbours: Zn1 and Zn3 have 5 O at 1.97 to 2.23 Å. Zn2 has 6 O at 2.07 to 2.22 Å [ZnO₆ octahedron, angles 77 to 103°]. Mo1, Mo2 and Mo3 have 4 O at 1.74 to 1.84 Å [MoO₄ tetrahedron, angles 107 to 114°]. O1, O4, O5, O6, O8, O10, O11 and O12 have 1 Mo at 1.74 to 1.79 Å and 1 Zn at 1.97 to 2.16 Å (Mo–O–Zn 143 to 173°). O2, O3, O7 and O9 have 1 Mo at 1.82 to 1.84 Å and 2 Zn at 2.04 to 2.23 Å. The shortest Zn–Zn distance is 3.23 Å and Zn–Mo 3.41 Å.", "Formation energy: −1.735 eV per atom, from hcp Zn (space group P6_3/mmc), bcc Mo (space group Im-3m) and O₂ molecules.", "Magnetism: no moments survive from a start with parallel spins.", "Band gap (revPBE): 3.60 eV, indirect, from a point near k = (−0.28, 0.47, 0.21) to the zone-boundary point k = (0, 0.5, 0). At their nearest, the two edges' k-points lie 0.26 Å⁻¹ apart. The least direct gap is 3.62 eV, at a point near k = (−0.11, 0.5, 0.01). Here k is in the reciprocal axes of the conventional cell."]}, "run_times": {"this_calculation": ["The learned potential PET-MAD, first guess at the structure, which DFT may not use (36 atoms): 12 s on 4 vCPUs (AMD EPYC).", "revPBE single point, 2 runs (36 atoms): 13 s (84 k-points) and 28 s (24 k-points, spin-polarised) on 16 vCPUs.", "revPBE relaxation, 2 runs (36 atoms, 24 k-points): 17 s (2 steps) and 37 s (8 steps) on 16 vCPUs (Intel Xeon).", "revPBE single point with band energies, 3 runs (36 atoms, 24 k-points): from 19 s (bands at 45 k-points) to 58 s (bands at 93 k-points) on 16 vCPUs (Intel Xeon), summing to 2.1 min.", "Together these used 59 vCPU-minutes."]}}